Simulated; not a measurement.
{"formula": "Ba2FeO4", "space_group": "Pnma", "property": "effective masses", "method": {"name": "r²SCAN+U without spin–orbit coupling or phonons, as the bare bands' conductivity masses, averaged over each edge's carriers at 300 K", "program": "The DFT code and BoltzTraP2 26.3.1"}, "notes": ["A carrier's mass is the harmonic mean over directions.", "The distance to the next band is the least at one k-point, among the states within 0.1 eV of the edge.", "The masses are averaged over magnetic domains.", "The moments are held in their order, which a real crystal may have lost at 300 K. Another order, even of nearly the same energy, can halve or double a heavy mass.", "These masses can depend strongly on the U, and with the same U two codes differed by a quarter in one of our tests. Real carriers in such a crystal may hop as small polarons, which are left out.", "The remaining notes are on the crystal's structure and ground state.", "In our tests on oxides, the gap in r²SCAN with a U missed measured ones by 0.5 eV on average, and was about as often too wide as too narrow.", "r²SCAN+U can choose the wrong magnetic order, or give one to a crystal that really has none."], "caution": "Some of these results are doubtful; see the notes after them.", "values": {"electron_mass_mₑ": 11, "electron_masses_by_direction_mₑ": {"along c": 7.5, "along b": 11, "along a": 21}, "electron_density_of_states_mass_mₑ": 6.6, "effective_density_of_conduction_states_at_300_K_per_cm3": 4.2e+20, "distance_to_the_next_conduction_band_of_its_spin_eV": 0.0, "hole_mass_mₑ": 32, "hole_masses_by_direction_mₑ": {"along b": 22, "along a": 38, "along c": 46}, "hole_density_of_states_mass_mₑ": 19, "effective_density_of_valence_states_at_300_K_per_cm3": 2.1e+21, "distance_to_the_next_valence_band_of_its_spin_eV": 0.0}, "structure": {"cell": {"a": 7.663, "b": 5.988, "c": 10.262}, "sites": [["Ba", "4c", 0.0034, 0.25, 0.197], ["Ba", "4c", 0.151, 0.25, 0.5789], ["Fe", "4c", 0.2196, 0.25, 0.9182], ["O", "4c", 0.3302, 0.25, 0.0737], ["O", "4c", 0.4912, 0.25, 0.6124], ["O", "8d", 0.2103, 0.0131, 0.3582]], "relaxed_in": "r²SCAN+U (U = 2.5 eV on Fe)", "starting_structure": "a guess, made by putting other elements into another crystal's structure, and relaxing or resizing it with learned potentials"}, "ground_state": {"method": "r²SCAN+U", "program": "dft", "energy_above_hull_meV_per_atom": 39, "magnetic_order": "antiferromagnetic"}, "notes_on_the_results": {"notes": ["The gap of these bands, 1.19 eV, is well under HSE06's, 2.46, but HSE06 can overstate the gaps of such compounds, so either may be the nearer.", "The magnetic cell is twice as large as the crystal's primitive cell. That folds the bands, so the next band can be the same one, brought from another wavevector.", "The remaining notes are on the crystal's structure and ground state.", "The crystal lies 39 meV per atom above another structure of this formula, one from our own calculations in space group Cmce.", "In rougher runs, whose k-points may differ, another magnetic order lies only 2.6 meV per Fe above the one that is given, and has a gap in r²SCAN+U that is about 0.3 eV narrower."], "on_the_method": {"known_error": "We have no test on magnets or on bands as narrow as its electrons' and holes', whose masses depend strongly on the functional and the U, and whose real carriers often hop as small polarons."}}, "run_times": {"this_property": ["r²SCAN+U single point with band energies, 8 runs (56 atoms, 48 k-points, spin-polarised): from 62 s (bands at 1 k-point) to 6.1 min (bands at 160 k-points) on 16 vCPUs (AMD EPYC), summing to 30 min.", "BoltzTraP2, band interpolation and Boltzmann transport (56 atoms, 24 bands, 192 irreducible k-points): 5 s on 4 vCPUs (Intel Xeon).", "Together these used 8.1 vCPU-hours."]}}